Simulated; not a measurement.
{"formula": "VMnAs2", "space_group": "P-3m1", "property": "plasma frequency and Fermi velocity", "method": {"name": "r²SCAN", "program": "The DFT code and BoltzTraP2 26.3.1", "known_error": "In our tests on 28 metals, its plasma frequencies missed the measured ones by 13% in the median and were mostly too high, most of all in the magnets Fe and FeSn, at 1.7 and 2.6 times the measured."}, "notes": ["BoltzTraP2 interpolated the bands from 287 irreducible k-points. The sums over the Fermi surface are at 300 K, without spin–orbit coupling. The plasma frequency is Drude's, unscreened. All electrons are taken to have one mean free path λ, which isn't calculated. Correlations that make electrons heavier are left out.", "These are the figures of the magnetic order that is given, and can change much with that order.", "The remaining notes are on the crystal's structure and ground state.", "r²SCAN can give a metal moments that are too large, or that the real one lacks, and can choose the wrong order."], "caution": "The crystal's structure or ground state is in some doubt; see the notes after the results.", "structure": {"cell": {"a": 3.627, "c": 5.856}, "sites": [["V", "1a", 0, 0, 0], ["Mn", "1b", 0, 0, 0.5], ["As", "2d", "1/3", "2/3", 0.2517]], "relaxed_in": "r²SCAN", "starting_structure": "a calculated one from the Alexandria database"}, "values": {"plasma_frequency_eV": 2.39, "rms_fermi_velocity_1e5_m_per_s": 3.18, "resistivity_times_mean_free_path_1e-16_ohm_m2": 30.4, "lowest_plasma_frequency_eV": 2.23, "highest_plasma_frequency_eV": 2.67, "resistivity_times_mean_free_path_along_best_axis_1e-16_ohm_m2": 26.0, "resistivity_times_mean_free_path_along_worst_axis_1e-16_ohm_m2": 33.3, "spin_polarisation_of_current_percent": 23}, "ground_state": {"method": "r²SCAN", "program": "dft", "energy_above_hull_meV_per_atom": 22, "magnetic_order": "ferrimagnetic"}, "notes_on_the_results": {"notes": ["The plasma frequency is 2.23 eV in the ab plane and 2.67 along c, with a root mean square of 2.39.", "The resistivity times λ is 33.3 × 10⁻¹⁶ Ω m² in the ab plane and 26.0 along c, with a harmonic mean of 30.4.", "The mean plasma frequency is 1.87 eV for the majority spin and 1.48 eV for the minority spin, which add in squares. In these sums the two spins have 0.20 and 0.16 states per eV and atom, with root-mean-square velocities of 3.34 and 2.96 × 10⁵ m/s. With one relaxation time, the current's spin polarisation is 23%, in favour of the majority spin.", "The remaining notes are on the crystal's structure and ground state.", "Another structure of this formula, one built by analogy with a form of TcMnAs₂, in space group Pnnm, lies 13 meV per atom below the crystal.", "In its magnetic order, a distortion shifts atoms by up to 0.01 Å, which is averaged out in the structure that is given."]}, "run_times": {"this_property": ["r²SCAN single point with band energies, 5 runs (16 atoms, 900 k-points, spin-polarised): from 46 s (bands at 51 k-points) to 1.7 min (bands at 320 k-points) on 16 vCPUs (AMD EPYC), summing to 6.0 min.", "BoltzTraP2, band interpolation and Boltzmann transport, 3 runs (16 atoms, 13 bands): from 4 s (287 irreducible k-points) to 5 s (100 irreducible k-points) on 4 vCPUs (AMD EPYC), summing to 14 s.", "Together these used 96 vCPU-minutes."]}}